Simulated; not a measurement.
{"formula": "C15H14O7", "space_group": "P2_1", "property": "spin–orbit splittings at the band edges", "method": {"name": "r²SCAN with spin–orbit coupling", "program": "dft", "known_error": "In our tests on 11 semiconductors with no atom heavier than tellurium, r²SCAN's split-off energies were typically 5% under the measured ones (in Carrier and Wei, arXiv:cond-mat/0403409), while its gaps are usually too narrow, and its spin splittings have had only one test against measurement (Sakano et al., arXiv:1205.3005)."}, "notes": ["The bands, and so the gap, were made self-consistent with spin–orbit coupling, with no atom moved.", "Coordinates of k are in the reciprocal axes of the conventional cell.", "The remaining notes are on the crystal's structure and ground state.", "In a crystal of molecules, the gap in r²SCAN+rVV10 was typically 35 to 45% narrower than by G₀W₀ in our tests."], "structure": {"cell": {"a": 9.043, "b": 6.422, "c": 11.394, "beta": 95.44}, "sites": [["C", "2a", 0.0008, -0.019, 0.0992], ["C", "2a", 0.0488, 0.2996, 0.5383], ["C", "2a", 0.0744, 0.3047, 0.1819], ["C", "2a", 0.1675, 0.7255, 0.3707], ["C", "2a", 0.2048, 0.4383, 0.2098], ["C", "2a", 0.2393, 0.5974, 0.2857], ["C", "2a", 0.3033, 0.1637, 0.7822], ["C", "2a", 0.3423, 0.9777, 0.7121], ["C", "2a", 0.3504, 0.9068, 0.9191], ["C", "2a", 0.3581, 0.4275, 0.1678], ["C", "2a", 0.3788, 0.8067, 0.8047], ["C", "2a", 0.3988, 0.607, 0.2603], ["C", "2a", 0.4583, 0.246, 0.2121], ["C", "2a", 0.4642, 0.27, 0.347], ["C", "2a", 0.4868, 0, 0.6503], ["H", "2a", -0.0222, 0.314, 0.4561], ["H", "2a", 0.0436, 0.4259, 0.8209], ["H", "2a", 0.0759, 0.4532, 0.5746], ["H", "2a", 0.0546, 0.8559, 0.0553], ["H", "2a", 0.0901, 0.5487, 0.9585], ["H", "2a", 0.1497, 0.2144, 0.5251], ["H", "2a", 0.2487, 0.94, 0.6482], ["H", "2a", 0.3079, 0.6699, 0.7928], ["H", "2a", 0.3578, 0.2415, 0.3817], ["H", "2a", 0.3627, 0.4663, 0.075], ["H", "2a", 0.4249, 0.0955, 0.1746], ["H", "2a", 0.4353, 0.7563, 0.228], ["H", "2a", 0.4521, 0.6692, 0.6071], ["H", "2a", 0.4702, 0.0741, 0.5643], ["O", "2a", 0.0243, 0.6804, 0.3769], ["O", "2a", 0.0518, 0.8403, 0.796], ["O", "2a", 0.1157, 0.1327, 0.1272], ["O", "2a", 0.2351, 0.86, 0.4289], ["O", "2a", 0.2737, 0.3374, 0.7494], ["O", "2a", 0.3099, 0.1146, 0.9006], ["O", "2a", 0.3573, 0.835, 0.0163]], "relaxed_in": "r²SCAN+rVV10", "starting_structure": "a measured one from the Crystallography Open Database"}, "values": {"r²SCAN_gap_without_the_coupling_eV": 3.37, "r²SCAN_gap_with_the_coupling_eV": 3.37, "valence_top_at": "near k = (0.5, 0.42, 0)", "conduction_bottom_at": "near k = (0.5, 0.42, 0)", "valence_spin_splitting_meV": 0, "conduction_spin_splitting_meV": 0}, "ground_state": {"method": "r²SCAN+rVV10", "program": "dft", "energy_above_hull_meV_per_atom": 265, "magnetic_order": "none"}, "notes_on_the_results": {"notes": ["Without the coupling, neither edge is a threefold level that lies clear of the other bands, so no split-off energy is given.", "Spins at the valence edge: the band's two branches lie within 1 meV of each other. The edge lies 0.082 Å⁻¹ from the zone-boundary point k = (0.5, 0.5, 0), where time reversal makes them meet, and 5.1 meV higher than the band there. That is more than the splitting, so the edge has been moved by something else, and no linear coefficient describes it.", "Spins at the conduction edge: the band's two branches lie within 1 meV of each other. The edge lies 0.082 Å⁻¹ from the zone-boundary point k = (0.5, 0.5, 0), where time reversal makes them meet, and 4.1 meV lower than the band there. That is more than the splitting, so the edge has been moved by something else, and no linear coefficient describes it.", "The remaining notes are on the crystal's structure and ground state.", "Its volume ends 5% smaller than in the measured structure from which it began. The calculation leaves out thermal and zero-point expansion."]}, "run_times": {"this_property": ["r²SCAN single point, 2 runs (72 atoms): 8 s (18 k-points) and 20 s (60 k-points) on 16 vCPUs (AMD EPYC).", "r²SCAN single point with band energies, 3 runs (72 atoms, 18 k-points): from 27 s (bands at 39 k-points) to 34 s (bands at 67 k-points) on 16 vCPUs (AMD EPYC), summing to 90 s.", "r²SCAN+SOC single point with band energies (72 atoms, 18 k-points, with a search for the band edges over many further k-points): 2.5 min on 16 vCPUs (AMD EPYC).", "Together these used 71 vCPU-minutes."]}}